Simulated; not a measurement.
{"formula": "Cu6NbVSe8", "space_group": "P-42m", "property": "electronic permittivity and Born charges", "method": {"name": "HSE06 perturbation theory, with the ions held, on the structure from r²SCAN", "program": "dft", "known_error": "In our tests of HSE06 on 19 crystals without moments, the electronic permittivity was typically 2% from the measured one, and at worst 35% too low."}, "notes": ["The indices and the reflectance, at normal incidence, hold well below the gap and above the vibrations, and the polarisability is by Clausius and Mossotti's relation. A single permittivity is a mean over directions, and the single index and the reflectance follow from the mean electronic permittivity. The principal indices are listed lowest first, and the birefringence is their spread.", "Tensors have x along a and y in the plane of a and b, and a Born tensor is that of the atom at its site's listed position, with a row for each direction of the field. An element's sites are numbered in the structure's order.", "The structure's stability wasn't tested in HSE06.", "The remaining notes are on the crystal's structure and ground state.", "r²SCAN puts Cu's and Ag's filled d levels too high, so such a compound's gap is typically 0.6 to 1.1 eV too narrow, and can close."], "caution": "Some of these results are doubtful; see the notes after them.", "values": {"electronic_permittivity": 6.49, "refractive_index": 2.55, "principal_refractive_indices": [2.547, 2.548, 2.548], "birefringence": 0.001, "reflectance_below_the_gap": 0.19, "electronic_polarisability_Å3_per_formula_unit": 54.9, "electronic_permittivity_tensor": [[6.49, 0, 0], [0, 6.49, 0], [0, 0, 6.49]], "born_charges_e": [{"site": "Cu1", "mean": 0.27, "tensor": [[0.14, 0, 0], [0, 0.34, 0], [0, 0, 0.35]]}, {"site": "Cu2", "mean": 0.2, "tensor": [[0.13, 0, 0], [0, 0.24, 0], [0, 0, 0.23]]}, {"site": "Cu3", "mean": 0.23, "tensor": [[0.29, -0.07, 0], [-0.07, 0.29, 0], [0, 0, 0.13]]}, {"site": "Nb", "mean": 1.96, "tensor": [[1.95, 0, 0], [0, 1.95, 0], [0, 0, 1.97]]}, {"site": "V", "mean": 1.51, "tensor": [[1.52, 0, 0], [0, 1.52, 0], [0, 0, 1.49]]}, {"site": "Se1", "mean": -0.53, "tensor": [[-0.54, -0.64, 0.63], [-0.64, -0.54, 0.63], [0.62, 0.62, -0.52]]}, {"site": "Se2", "mean": -0.69, "tensor": [[-0.68, -0.5, 0.5], [-0.5, -0.68, 0.5], [0.52, 0.52, -0.7]]}]}, "structure": {"cell": {"a": 5.624, "c": 11.238}, "sites": [["Cu", "2e", 0.5, 0, 0], ["Cu", "2f", 0.5, 0, 0.5], ["Cu", "2g", 0, 0, 0.2523], ["Nb", "1a", 0, 0, 0], ["V", "1c", 0, 0, 0.5], ["Se", "4n", 0.2414, 0.2414, 0.38], ["Se", "4n", 0.2509, 0.2509, 0.8738]], "relaxed_in": "r²SCAN", "starting_structure": "a calculated one from the Materials Project"}, "ground_state": {"method": "r²SCAN", "program": "dft", "energy_above_hull_meV_per_atom": 0, "magnetic_order": "none"}, "notes_on_the_results": {"notes": ["Where the gap without exact exchange is narrow or closed, as it is here, HSE06's electronic permittivity can be far off."]}, "run_times": {"this_property": ["HSE06 single point (16 atoms, 32 k-points): 19 s on 16 vCPUs (AMD EPYC).", "HSE06 DFPT permittivity and Born charges with their ground state (16 atoms, 32 k-points, further k-points of its own for the field's response): 4.0 min on 32 vCPUs (Intel Xeon).", "Together these used 2.2 vCPU-hours."]}}